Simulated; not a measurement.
{"formula": "Fr2CoSiO4", "space_group": "Cmc2_1", "property": "altermagnetism and spin splitting", "method": {"name": "r²SCAN+U (U = 2.3 eV on Co)", "program": "dft", "known_error": "Its classing of a given order agreed with a second analysis for all 137 antiferromagnets in our tests, so it is as sure as the calculated order and structure."}, "notes": ["These values belong to the calculated collinear order, which may well not be the real one, and another order would have others.", "In the calculated order, spins are opposed in half of the Co–Co pairs at 5.18 Å and in all at 5.90 Å. The real crystal's pattern can be another.", "The values leave out spin–orbit coupling.", "The remaining notes are on the crystal's structure and ground state.", "Nearly all the compounds of Fr from which the hull is built are copies of like elements' compounds, so a missing competing phase is likelier than usual.", "In our tests on oxides, the gap in r²SCAN with a U missed measured ones by 0.5 eV on average, and was about as often too wide as too narrow.", "r²SCAN+U can choose the wrong magnetic order, or give one to a crystal that really has none."], "structure": {"cell": {"a": 5.902, "b": 12.839, "c": 8.259}, "sites": [["Fr", "4a", 0, 0.0779, 0], ["Fr", "4a", 0, 0.406, 0.144], ["Co", "4a", 0, 0.2093, 0.4204], ["Si", "4a", 0, 0.2982, 0.7068], ["O", "4a", 0, 0.173, 0.6597], ["O", "4a", 0, 0.3526, 0.5253], ["O", "8b", 0.2262, 0.3326, 0.8077]], "relaxed_in": "r²SCAN+U (U = 2.3 eV on Co)", "starting_structure": "a guess, made by putting other elements into another crystal's structure, with its cell estimated from like compounds, by learned potentials and a fit to DFT's volumes"}, "values": {"is_altermagnet": false, "largest_spin_moment_within_a_sphere_μB": 2.47, "best_other_order_less_best_altermagnet_meV_per_magnetic_atom": -0.6}, "ground_state": {"method": "r²SCAN+U", "program": "dft", "energy_above_hull_meV_per_atom": 0, "magnetic_order": "antiferromagnetic"}, "notes_on_the_results": {"notes": ["It isn't an altermagnet, since a translation takes one spin's atoms to the other's, which makes the two spins' bands the same at every k-point. Of the orders that were searched, the best altermagnet lies 0.6 meV per Co higher. That compares the best order of each sort on the structure and k-points of the search's rougher runs, and so leaves out what each gains by relaxing."]}}